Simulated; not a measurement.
{"formula": "Tl4Ta2S11", "space_group": "P-1", "property": "relaxed structure and ground state", "method": {"name": "r²SCAN+D4", "program": "dft", "in_general": "The crystal is relaxed with density functional theory in a plane-wave PAW code, using r²SCAN+D4, with spin. That is r²SCAN, a meta-GGA functional, with the D4 correction for dispersion forces. DFT starts from a learned potential's guess (PET-MAD or PET-OMat) where that lies near the starting structure, and from the starting structure too where the guess goes far. A few collinear magnetic orders are tried wherever a moment survives, and the relaxation keeps the starting symmetry unless such an order lowers it. All this is at 0 K, for perfectly ordered crystals, without zero-point energy, spin–orbit coupling or a Hubbard U. D4 adds an attraction between pairs of atoms, whose strength goes by their elements, their numbers of neighbours and their estimated charges, and a term for triples. For many elements the pairs' strength can change abruptly with the number of neighbours, which put steps of up to 40 meV per atom in the energies of their measured crystals as we scaled the cells. Such steps turned up with Be, Na, Mg, K, Ca, Cr, Mn, Fe, Co, Ni, Rb, Sr, Tc, Ru, Pd, In, Sn, Cs, Ba, Eu, Re, Os, Tl and Pb, though seldom with some of them. Smaller ones, of up to about 7 meV per atom, also turned up with some of the other elements, most often Mo and W.", "caveats": ["Spin–orbit coupling, which is left out, may narrow this gap. In our tests on 202 insulators with thallium, pooled over methods from PBE and r²SCAN to hybrids and G₀W₀, it took 0.15 eV off the gap in the median, and up to 1.0."]}, "notes": ["The dispersion term of r²SCAN+D4 can change abruptly with an atom's number of neighbours. As we scaled measured crystals' cells, this put steps of up to 13 meV per atom in the energies of some with Tl. We didn't check this crystal or its elements' references for such a step. One could make its cell and energy wrong."], "structure": {"cell": {"a": 7.859, "b": 8.927, "c": 13.357, "alpha": 72.57, "beta": 88.63, "gamma": 85.68}, "sites": [["Tl", "2i", 0.0002, 0.2778, 0.3839], ["Tl", "2i", 0.2504, 0.5851, 0.9173], ["Tl", "2i", 0.2795, 0.0333, 0.9291], ["Tl", "2i", 0.4367, 0.2372, 0.5245], ["Ta", "2i", 0.1647, 0.889, 0.3105], ["Ta", "2i", 0.3798, 0.6328, 0.1978], ["S", "2i", 0.0253, 0.3197, 0.6159], ["S", "2i", 0.0921, 0.9333, 0.7486], ["S", "2i", 0.105, 0.5617, 0.1542], ["S", "2i", 0.1104, 0.8016, 0.1328], ["S", "2i", 0.1324, 0.1374, 0.1695], ["S", "2i", 0.2294, 0.9594, 0.4553], ["S", "2i", 0.2299, 0.5998, 0.3899], ["S", "2i", 0.389, 0.5126, 0.6853], ["S", "2i", 0.4572, 0.3499, 0.2575], ["S", "2i", 0.4611, 0.8676, 0.2458], ["S", "2i", 0.4875, 0.2977, 0.9633]], "relaxed_in": "r²SCAN+D4", "starting_structure": "a measured one from the Crystallography Open Database", "before_relaxation": {"space_group": "P-1", "cell": {"a": 7.837, "b": 8.902, "c": 13.176, "alpha": 72.69, "beta": 88.74, "gamma": 85.67}, "sites": [["Tl", "2i", 0.0016, 0.2809, 0.382], ["Tl", "2i", 0.249, 0.5836, 0.9148], ["Tl", "2i", 0.2805, 0.0342, 0.9317], ["Tl", "2i", 0.4362, 0.2377, 0.5264], ["Ta", "2i", 0.1626, 0.8912, 0.3095], ["Ta", "2i", 0.3792, 0.6347, 0.1955], ["S", "2i", 0.027, 0.3195, 0.6167], ["S", "2i", 0.0966, 0.9327, 0.7501], ["S", "2i", 0.104, 0.5601, 0.1519], ["S", "2i", 0.107, 0.8018, 0.13], ["S", "2i", 0.1286, 0.1423, 0.1677], ["S", "2i", 0.2274, 0.9607, 0.4554], ["S", "2i", 0.2299, 0.5995, 0.3903], ["S", "2i", 0.3858, 0.5087, 0.6865], ["S", "2i", 0.4588, 0.3504, 0.2578], ["S", "2i", 0.4595, 0.8722, 0.243], ["S", "2i", 0.4888, 0.2976, 0.967]]}}, "values": {"volume_Å3_per_atom": 26.22, "density_g_per_cm3": 5.71, "formation_energy_eV_per_atom": -0.688, "band_gap_eV": 1.66, "least_direct_gap_eV": 1.72, "magnetic_order": "none"}, "measured": ["Measured at an unlisted temperature: a = 7.837 Å, b = 8.902 Å, c = 13.176 Å, α = 72.69°, β = 88.74° and γ = 85.67° (Teske and Bensch, Zeitschrift für anorganische und allgemeine Chemie 627, 385, 2001; COD 1535383). The relaxed volume is 1.9% larger. In the measured cell, the relaxed fractional coordinates put every atom within 0.06 Å of its measured place."], "notes_on_the_results": {"notes": ["Relaxed Tl₄Ta₂S₁₁: space group P-1, 34 atoms in the primitive cell, 26.22 Å³ per atom, 5.71 g/cm³", "Neighbours: Tl1 has 9 S at 3.08 to 3.58 Å [2 more S at 3.87 to 3.95 Å]. Tl2 has 7 S at 2.97 to 3.48 Å [1 more S at 3.72 Å]. Tl3 has 6 S at 3.03 to 3.31 Å [1 more S at 3.74 Å]. Tl4 has 8 S at 3.02 to 3.53 Å [1 more S at 3.71 Å]. Ta1 and Ta2 have 7 S at 2.28 to 2.76 Å [distorted TaS₇ pentagonal bipyramid]. S1, S2, S3 and S8 have 1 S at 2.07 to 2.09 Å, 1 Ta at 2.43 to 2.46 Å (S–S–Ta 64 to 67°) and 3 Tl at 3.08 to 3.58 Å. S4 has 1 S at 2.08 Å, 2 Ta at 2.52 and 2.76 Å and 2 Tl at 3.21 and 3.31 Å. S5 has 1 S at 2.09 Å, 1 Ta at 2.44 Å (S–S–Ta 65°) and 1 Tl at 3.56 Å. S6 and S11 have 1 Ta at 2.28 to 2.30 Å and 4 Tl at 2.97 to 3.42 Å. S7 has 1 S at 2.07 Å, 2 Ta at 2.50 and 2.74 Å and 3 Tl (1 at 3.46, 1 at 3.49 and 1 at 3.53 Å). S9 has 1 S at 2.09 Å, 1 Ta at 2.44 Å (S–S–Ta 65°) and 2 Tl at 3.19 and 3.41 Å. S10 has 2 Ta at 2.48 and 2.50 Å (87° apart) and 2 Tl at 3.03 and 3.04 Å. The shortest Ta–Ta distance is 3.42 Å, Tl–Ta 3.77 Å and Tl–Tl 3.89 Å.", "Formation energy: −0.688 eV per atom, from hcp Tl (space group P6_3/mmc), bcc Ta (space group Im-3m) and orthorhombic S₈ (space group Fddd).", "Magnetism: no moments survive from a start with parallel spins.", "Band gap (r²SCAN+D4): 1.66 eV, indirect, from a point near k = (−0.15, 0.18, 0.04) to a point near k = (−0.25, 0.45, 0.44). At their nearest, the two edges' k-points lie 0.25 Å⁻¹ apart. The least direct gap is 1.72 eV, at a point near k = (0.17, −0.21, 0). Spin–orbit coupling, which is left out, may narrow this gap. In our tests on 202 insulators with thallium, pooled over methods from PBE and r²SCAN to hybrids and G₀W₀, it took 0.15 eV off the gap in the median, and up to 1.0. Here k is in the reciprocal axes of the conventional cell."]}, "run_times": {"this_calculation": ["The learned potential PET-MAD, first guess at the structure, which DFT may not use (34 atoms): 15 s on 4 vCPUs (Intel Xeon).", "r²SCAN+D4 single point (34 atoms, 18 k-points, spin-polarised): 36 s on 16 vCPUs (Intel Xeon).", "r²SCAN+D4 relaxation, 2 runs (34 atoms): 33 s (18 k-points, 9 steps) and 33 s (60 k-points, 2 steps) on 16 vCPUs (AMD EPYC).", "r²SCAN+D4 single point with band energies, 3 runs (34 atoms, 18 k-points): from 25 s (bands at 30 k-points) to 53 s (bands at 83 k-points) on 16 vCPUs, summing to 1.8 min.", "Together these used 57 vCPU-minutes."]}}